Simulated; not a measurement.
{"formula": "C20H12FeN8Pt", "space_group": "P-1", "property": "Seebeck coefficient against doping and temperature", "of": {"carriers": "holes"}, "method": {"name": "Boltzmann equation at a constant relaxation time, on r²SCAN's bands with spin–orbit coupling and without rVV10", "program": "The DFT code and BoltzTraP2 26.3.1", "known_error": "In our only tests with gaps over 1 eV in r²SCAN, on three oxides and TiCoSb, whose gaps reach 2.2 eV, it fell short of all 14 measured coefficients, typically by a third. Our checks add no k-points between the lines that a note describes, so a value can occasionally be off by several times what they show, above all where many bands cross near an edge, as in a supercell."}, "notes": ["Each mass is that of one parabolic band with as many holes and the same conductivity or Seebeck coefficient.", "While one sign of carrier conducts, the coefficient depends on how the relaxation time changes with energy, and not on its length. The second set of values has scattering in proportion to the density of states, which in doped crystals missed measurements by more, nearly always falling short, and sometimes had the wrong sign.", "Doping only moves the Fermi level in the static crystal's bands, which is crude at 10²¹ per cm³. Phonon drag and polarons are left out, and whether the crystal can be so doped or so heated isn't calculated.", "The remaining notes are on the crystal's structure and ground state.", "The gap in r²SCAN+rVV10 is typically 20 to 30% too narrow, by our tests."], "caution": "Some of these results are doubtful; see the notes after them.", "structure": {"cell": {"a": 7.058, "b": 7.068, "c": 9.916, "alpha": 72.4, "beta": 74.95, "gamma": 89.86}, "sites": [["Fe", "1a", 0, 0, 0], ["Pt", "1e", 0.5, 0.5, 0], ["C", "2i", 0.0571, 0.2393, 0.4907], ["C", "2i", 0.0802, 0.6138, 0.7109], ["C", "2i", 0.0805, 0.3221, 0.3391], ["C", "2i", 0.1308, 0.7806, 0.4091], ["C", "2i", 0.1407, 0.8612, 0.2589], ["C", "2i", 0.213, 0.1738, 0.5536], ["C", "2i", 0.2677, 0.6332, 0.6109], ["C", "2i", 0.295, 0.7168, 0.4618], ["C", "2i", 0.3057, 0.6997, 0.9762], ["C", "2i", 0.3188, 0.3063, 0.9777], ["N", "2i", 0.0161, 0.0916, 0.7896], ["N", "2i", 0.188, 0.8145, 0.9733], ["N", "2i", 0.1968, 0.1073, 0.6946], ["N", "2i", 0.2033, 0.1929, 0.974], ["H", "2i", 0.0635, 0.5477, 0.8275], ["H", "2i", 0.2254, 0.3368, 0.2626], ["H", "2i", 0.2803, 0.8841, 0.176], ["H", "2i", 0.3602, 0.178, 0.4828], ["H", "2i", 0.3908, 0.5798, 0.6544], ["H", "2i", 0.439, 0.7348, 0.3838]], "relaxed_in": "r²SCAN+rVV10", "starting_structure": "a measured one from the Crystallography Open Database"}, "values": {"net_doping_per_cm3": [1e+18, 1e+19, 1e+20, 1e+21], "seebeck_coefficient_microvolt_per_K": {"300 K": [634, 436, 245, 95], "600 K": [736, 538, 342, 159], "900 K": [778, 581, 383, 189]}, "seebeck_coefficient_with_scattering_by_density_of_states_microvolt_per_K": {"300 K": [571, 373, 179, 27], "600 K": [667, 469, 273, 97], "900 K": [727, 529, 332, 146]}, "seebeck_coefficient_by_axis_microvolt_per_K": {"best conducting": {"300 K": [636, 439, 247, 96], "600 K": [735, 537, 340, 155], "900 K": [775, 578, 380, 185]}, "second": {"300 K": [630, 433, 240, 92], "600 K": [734, 536, 340, 160], "900 K": [780, 583, 385, 192]}, "third": {"300 K": [634, 438, 266, 173], "600 K": [811, 613, 417, 232], "900 K": [831, 640, 442, 242]}}, "conductivity_over_relaxation_time_1e18_per_ohm_m_s": {"300 K": [0.011, 0.11, 1.1, 7.6], "600 K": [0.0071, 0.071, 0.7, 5.8], "900 K": [0.0053, 0.052, 0.52, 4.6]}, "conductivity_over_relaxation_time_by_axis_1e18_per_ohm_m_s": {"best conducting": {"300 K": [0.018, 0.18, 1.7, 13], "600 K": [0.012, 0.12, 1.2, 9.7], "900 K": [0.0087, 0.087, 0.86, 7.5]}, "second": {"300 K": [0.015, 0.14, 1.4, 9.4], "600 K": [0.0091, 0.091, 0.89, 7.3], "900 K": [0.0067, 0.067, 0.66, 5.9]}, "third": {"300 K": [0.00037, 0.0037, 0.033, 0.31], "600 K": [0.00036, 0.0036, 0.036, 0.37], "900 K": [0.00037, 0.0036, 0.036, 0.37]}}, "undoped_seebeck_coefficient_microvolt_per_K": {"900 K": 830}, "undoped_seebeck_coefficient_with_scattering_by_density_of_states_microvolt_per_K": {"900 K": 882}, "undoped_seebeck_coefficient_by_axis_microvolt_per_K": {"best conducting": {"900 K": 834}, "second": {"900 K": 894}, "third": {"900 K": 95}}, "undoped_conductivity_over_relaxation_time_1e18_per_ohm_m_s": {"900 K": 0.00036}, "undoped_conductivity_over_relaxation_time_by_axis_1e18_per_ohm_m_s": {"best conducting": {"900 K": 0.00058}, "second": {"900 K": 0.00045}, "third": {"900 K": 4.3e-05}}, "undoped_carriers_of_each_sign_per_cm3": {"900 K": 6.2e+16}, "fermi_level_below_the_valence_band_top_eV": {"300 K": [-0.13, -0.07, 0.0, 0.09], "600 K": [-0.33, -0.21, -0.09, 0.05], "900 K": [-0.55, -0.37, -0.19, 0.0]}, "conductivity_mass_in_electron_masses": {"300 K": [2.5, 2.6, 2.7, 3.7], "600 K": [3.9, 4.0, 4.0, 4.9], "900 K": [5.4, 5.4, 5.4, 6.1]}, "seebeck_mass_in_electron_masses": {"300 K": [3.0, 3.0, 3.0, 3.4], "600 K": [3.3, 3.3, 3.3, 3.3], "900 K": [3.1, 3.1, 3.0, 2.9]}, "highest_power_factor_over_relaxation_time_1e10_W_per_m_K2_s": {"300 K": 7.9, "600 K": 15, "900 K": 16}, "doping_at_that_power_factor_per_cm3": {"300 K": 4e+20, "600 K": 8e+20, "900 K": 1e+21}, "seebeck_coefficient_at_that_power_factor_microvolt_per_K": {"300 K": 144, "600 K": 173, "900 K": 189}, "gap_of_these_bands_eV": 1.6}, "ground_state": {"method": "r²SCAN+rVV10", "program": "dft", "energy_above_hull_meV_per_atom": 250, "magnetic_order": "none"}, "notes_on_the_results": {"notes": ["The bands have a gap of 1.60 eV, against a gap of 1.65 eV without spin–orbit coupling.", "Within 0.3 eV of their top, the valence bands have maxima at the zone-boundary point k = (0, 0, 0.5) (one valley), at the zone-boundary point k = (0.5, −0.5, 0) (one valley, 0.06 eV lower), at the zone-boundary point k = (0, 0, 0.5) (one valley, 0.14 eV lower), at the zone-boundary point k = (0.5, 0.5, 0.5) (one valley, 0.17 eV lower) and further off at other points. Here k is in the reciprocal axes of the conventional cell. Valleys with a barrier of under 15 meV between them count as one. Where two bands cross, the interpolation can make the crossing look like a valley.", "The sums count the calculated bands' states within 1.2 eV of the band edges, with BoltzTraP2's limit on the Fermi function's argument (fd._FD_XMAX) set to 60. For the second set, our script finds the mean squared velocity at each energy in bins of 0.005 meV, on up to eight randomly shifted k-meshes.", "BoltzTraP2 interpolated the bands from 482 k-points that symmetry leaves distinct, and misses further points near the edges by about 1 meV. The crystal's lattice planes lie up to 9.1 Å apart, so each k-point near a band edge was put on a line of 16 across the zone, at right angles to those planes. As a check, the sums were repeated with lines of half as many, and with a Fourier series that is smoother from one line to the next, each time with other random shifts. That changes the given tables of Seebeck coefficients and conductivities by 2% or less, with a coefficient's size taken as at least 86 μV/K and at most 500.", "The undoped values hang on the gap, and the coefficient above all on the assumption that electrons and holes have the same relaxation time. At 900 K they hold only for a perfect crystal, since a real one's defects can outnumber so few carriers. At 300 and 600 K so few carriers cross the gap that they aren't given.", "The values without an axis are for grains of all orientations side by side. In so low a symmetry the axes are the conductivity's principal ones, which are found anew at each doping and temperature. It can conduct under 5% as well along the third as it does at best, so the coefficient there is of little use.", "The highest power factor is sought among the dopings of 10¹⁷ to 10²¹ per cm³ that give the coefficient the carriers' own sign, and leave the Fermi level within 0.5 eV of the gap. At 900 K it is still rising at one of those limits."]}, "run_times": {"this_property": ["r²SCAN single point, 2 runs (42 atoms): 8 s (30 k-points) and 21 s (120 k-points) on 16 vCPUs (AMD EPYC).", "r²SCAN single point with band energies, 2 runs (42 atoms, 30 k-points): 15 s (bands at 23 k-points) and 20 s (bands at 106 k-points) on 16 vCPUs (AMD EPYC).", "r²SCAN+SOC single point with band energies, 2 runs (42 atoms, 30 k-points): 67 s (bands at 104 k-points) and 95 s (bands at 61 k-points) on 16 vCPUs (Intel Xeon).", "r²SCAN+SOC single point with band energies, 2 runs (42 atoms, 30 k-points): 3.9 min (bands at 176 k-points) and 5.8 min (bands at 175 k-points) on 16 vCPUs (Intel Xeon).", "BoltzTraP2, band interpolation and Boltzmann transport, 3 runs (42 atoms, 8 bands): from 9 s (242 irreducible k-points) to 12 s (482 irreducible k-points) on 4 vCPUs (AMD EPYC), summing to 33 s.", "BoltzTraP2, band interpolation and search for valleys (42 atoms, 8 bands, 137 irreducible k-points): 3 s on 4 vCPUs (AMD EPYC).", "Together these used 3.6 vCPU-hours."]}}